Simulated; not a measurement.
{"formula": "ScBr3", "space_group": "R-3", "property": "band gap under pressure", "method": {"name": "r²SCAN+rVV10, from cells of slightly less and more volume with the shape and atoms relaxed, at 0 K", "program": "dft", "known_error": "In our tests of r²SCAN on nine mostly stiff crystals without moments, the gap's dE/d ln V was on average 1.0 eV from the measured one and its dE/dP 7 meV per GPa, though a soft crystal's error per GPa can be many times that."}, "notes": ["Its molecules, chains or layers are only weakly bound to one another, so the modulus, and any slope per GPa, is rough.", "The remaining notes are on the crystal's structure and ground state.", "The gap of a halide in r²SCAN+rVV10 is typically 25 to 35% too narrow, by our tests."], "values": {"gap_slope_with_pressure_meV_per_GPa": -191, "gap_slope_with_log_volume_eV": 2.95, "least_direct_gap_slope_with_log_volume_eV": 1.1, "hydrostatic_bulk_modulus_GPa": 15.4}, "structure": {"cell": {"a": 6.655, "c": 18.726}, "sites": [["Sc", "6c", 0, 0, 0.1664], ["Br", "18f", 0.0007, 0.3504, 0.4187]], "relaxed_in": "r²SCAN+rVV10", "starting_structure": "a calculated one from the Materials Cloud three-dimensional crystals database, as copied in the data set Massive Atomic Diversity"}, "ground_state": {"method": "r²SCAN+rVV10", "program": "dft", "energy_above_hull_meV_per_atom": 0, "band_gap_eV": 3.27, "magnetic_order": "none"}, "notes_on_the_results": {"notes": ["With 2% less and more volume (steps of 0.02 in ln V), and the shape and atoms relaxed, the pressure changes by +0.34 and −0.28 GPa, which is a bulk modulus of 15.4 GPa. Each 1% of volume changes a by 0.22% and c by 0.55%.", "The r²SCAN+rVV10 gap changes by −60 meV when squeezed and by +58 meV when stretched, so dE/d ln V is 2.95 eV and dE/dP is −191.0 meV per GPa.", "The least direct gap changes by −22 meV when squeezed and by +22 meV when stretched, so its dE/d ln V is 1.10 eV and its dE/dP is −71.4 meV per GPa."]}, "run_times": {"this_property": ["r²SCAN+rVV10 relaxation in a fixed cell, 5 runs (8 atoms, 196 k-points): from 6 s (1 step) to 10 s (3 steps) on 16 vCPUs (AMD EPYC), summing to 41 s.", "r²SCAN+rVV10 single point with band energies, 3 runs (8 atoms, 50 k-points, bands at 39 k-points): 8 to 9 s each on 4 vCPUs (AMD EPYC), summing to 25 s.", "Together these used 13 vCPU-minutes."]}}